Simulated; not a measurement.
{"formula": "NaZn4P3", "space_group": "R-3m", "property": "relaxed structure and formation energy", "method": {"name": "r²SCAN", "program": "dft", "known_error": "On compounds other than oxides and halides in our tests, it missed measured formation enthalpies by 0.06 eV per atom and volumes by 1.6% on average. Its competing phases and elements may have used any of our builds. Put on one zero, their energies agreed within 0.13 meV per atom in nine of ten, but about one magnetic run in fifty ended in another state."}, "notes": ["A learned potential took the relaxation's first steps, and DFT finished it. No distortion of lower symmetry was looked for, except any that an order of spins or orbitals brings, so the crystal may be unstable against one.", "The hull is built from a list of measured and predicted phases of these elements, in the same method. Most of those were relaxed by a learned potential and then loosely by DFT, which in a few left the potential's cell as it was.", "A label such as Zn1 counts that element's sites, in the structure's order.", "The formation energy is relative to bcc Na, hcp Zn and black P (measured enthalpies usually start from red P or else from white P, which lies higher)."], "caution": "Some of these results are doubtful; see the notes after them.", "structure": {"cell": {"a": 3.993, "c": 32.055}, "sites": [["Na", "3a", 0, 0, 0], ["Zn", "6c", 0, 0, 0.1986], ["Zn", "6c", 0, 0, 0.4062], ["P", "3b", 0, 0, 0.5], ["P", "6c", 0, 0, 0.2722]], "relaxed_in": "r²SCAN", "before_relaxation": {"source": "a calculated one, made by putting other elements into a structure from the Materials Project or the Crystallography Open Database and relaxing it with the learned potential PET-OMat", "space_group": "R-3m", "cell": {"a": 4.035, "c": 32.295}, "sites": [["Na", "3a", 0, 0, 0], ["Zn", "6c", 0, 0, 0.1983], ["Zn", "6c", 0, 0, 0.4069], ["P", "3b", 0, 0, 0.5], ["P", "6c", 0, 0, 0.272]]}}, "values": {"formation_energy_eV_per_atom": -0.392, "energy_above_hull_meV_per_atom": 0, "cohesive_energy_eV_per_atom": 2.53, "band_gap_eV": 0.69, "gap_is_direct": false, "least_direct_gap_eV": 1.16, "density_g_per_cm3": 4.25, "volume_Å3_per_atom": 18.44, "magnetic_order": "none", "dimensions_of_bonding": 3, "is_polar": false, "nearest_neighbours_Å": {"Zn–P": 2.34, "Na–P": 3.03}, "neighbours": {"Na": "6 P at 3.03 Å [NaP₆ octahedron, angles 83 to 97°]", "Zn1": "4 P (1 at 2.36 and 3 at 2.52 Å) and 6 Zn (3 at 3.04 and 3 at 3.08 Å) [ZnP₄ tetrahedron, angles 105 to 114°]", "Zn2": "4 P (3 at 2.34 and 1 at 3.01 Å) and 3 Zn at 3.04 Å [ZnP₄, with angles of 99 and 117°]", "P1": "8 Zn (6 at 2.52 and 2 at 3.01 Å)", "P2": "4 Zn (3 at 2.34 and 1 at 2.36 Å) and 3 Na at 3.03 Å"}, "shortest_distances_of_other_pairs_Å": {"Na–Zn": 3.28, "Na–Na": 3.99}, "lowest_mixture_of_other_formulas": [{"formula": "Zn3P2", "space_group": "P4_2/nmc", "share_of_atoms": 0.625, "formation_energy_eV_per_atom": -0.277, "structure_is_from": "the Materials Project"}, {"formula": "NaZnP", "space_group": "P6_3/mmc", "share_of_atoms": 0.375, "formation_energy_eV_per_atom": -0.553, "structure_is_by_analogy": true}], "energy_above_that_mixture_meV_per_atom": -12}, "notes_on_the_results": {"notes": ["With a gap as narrow as this crystal's, r²SCAN can put the wrong valley lowest, as it does in Ge.", "Through its 6 P, Na shares edges with 6 Na and 6 Zn, and corners with 12 Zn. Through its 4 P, Zn1 shares edges with 6 Zn, and corners with 3 Na and 12 Zn (Zn–P–Zn 105 to 180°). Through its 4 P, Zn2 shares edges with 3 Na and 3 Zn, and corners with 3 Na and 10 Zn (Zn–P–Zn 114 to 180°).", "Learned potentials relaxed some other structures of this formula and put them higher, and DFT didn't calculate them, so one may still be lower. The nearest are in space groups P6_3/mmc and P4/mmm, and are estimated to lie about 20 and 75 meV per atom higher.", "The relaxed crystal is itself among the listed phases, one built by analogy with a form of NaZn₄As₃.", "No moments survive from a start with parallel spins.", "The band gap is indirect, from Γ to a point near k = (0.41, 0, 0.95). The least direct gap lies at Γ. Here k is in the reciprocal axes of the conventional cell.", "At its size, the gap in r²SCAN is typically 20 to 40% too narrow, by our tests, and can be under half the real one."]}, "run_times": {"relaxation_and_ground_state": ["The learned potential PET-MAD, first guess at the structure, which DFT may not use (8 atoms): 10 s on 4 vCPUs (Intel Xeon).", "r²SCAN single point, 3 runs (8 atoms): from 5 s (392 k-points) to 12 s (100 k-points, spin-polarised) on 4 vCPUs, summing to 28 s.", "r²SCAN relaxation (8 atoms, 128 k-points, 6 steps): 7 s on 4 vCPUs (Intel Xeon 6975P-C).", "r²SCAN single point with band energies, 3 runs (8 atoms, 169 k-points): from 6 s (bands at 14 k-points) to 12 s (bands at 89 k-points) on 4 vCPUs (Intel Xeon), summing to 24 s.", "Together these used 4.6 vCPU-minutes."]}}